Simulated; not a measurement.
{"step": "Ni(tmeda)Cl* + Al(C2H5)3Cl* → Ni(tmeda)(C2H5)Cl* + Al(C2H5)2Cl*", "abbreviations": {"tmeda": "tetramethylethylenediamine, C6H16N2"}, "face": "NiAl(110)", "about": "Part of a network of reactions for the thermal atomic layer deposition of NiAl on itself. The slab was cut from the crystal at rev-vdW-DF2's lattice (a = 2.881 Å), and is 6.2 Å thick, with its lowest 50% of atoms held and Al and Ni outermost. In rev-vdW-DF2 it had the lowest surface energy of 8 endings of 5 low-index faces that aren't polar, each in its smallest cell, at chemical potentials midway between those of the film's equilibria with its two neighbouring solids. In rev-vdW-DF2's tests of this slab with Cl, CO and an adatom, a finer k-mesh than the energies' moved an energy of adsorption by up to 0.02 eV (1.2%), a wider cell (where the site was the same) by 0.01 eV (1.1%), and more held layers by 0.04 eV (2.9%), where the percentages are of those energies' mean size.", "method": "Plane-wave PAW DFT in our DFT code. rev-vdW-DF2 made the structures and vibrations, from starts that learned potentials proposed, and r²SCAN+rVV10, optB88-vdW and RPBE are single points on those structures. optB88-vdW is close kin to rev-vdW-DF2, so their agreement shows little, and RPBE has no dispersion, so it binds large fragments too weakly. A star marks what is adsorbed. Each fragment is alone in its cell on a clean face, where a film that grows is crowded and rough. Energies are electronic, with no zero-point energy unless they say so. The slab is Al56Ni56, with its lowest 56 atoms held, in a cell of 1.64 nm² by 25 Å, with a dipole correction. Its k-mesh is 2×2 shifted for structures and 3×3 for energies, which are extrapolated from a Gaussian smearing of 0.2 eV. Each energy had a search for lower electronic states. rev-vdW-DF2's also tested for a magnet, and the other methods have spin only where it found one. Reactants and products are each at their lowest found, and apart, from runs that aren't among those timed here.", "search": "The learned potential PET-MAD began 36 scans and 80 guesses with the bonds half made, and refined the lowest.", "known_errors": ["Against 9 binding energies of H, O and small molecules on Ru, Rh and Ir, derived from measurements, the mean absolute error was 0.33 eV (29% of the mean size) in rev-vdW-DF2, 0.49 (43%) in r²SCAN+rVV10, 0.33 (29%) in optB88-vdW and 0.29 (25%) in RPBE. In rev-vdW-DF2, all of them were too strong. RPBE's error is mostly that of NH₃ and two alkanes, which it binds too weakly or not at all. In rev-vdW-DF2, 7 differences between them of over 0.2 eV (0.61 on average) were 25% off, and 100% had the right sign. So rev-vdW-DF2 missed our pass mark (0.2 eV and 25%, with differences under 50% off and 85% right in sign). Trends between faces are barely tested. No measured case had a halogen, a precursor or a large ligand, or was on Mo or a compound.", "In all 26 whole reactions that were checked against tabulated enthalpies (of metal halides, carbonyls and RuO₄), all four methods put the way from the gaseous precursor to the film too far uphill, by a mean 1.6 to 1.9 eV a molecule (47% to 57% of the mean size). Their spread doesn't show this error, and how it's shared among the steps is unknown.", "A random 162 steps were searched again on PET-MAD alone, about three times as hard and from another seed. In rev-vdW-DF2 its top was over 0.1 eV lower (about 14% of a typical barrier) in 24, and that much higher in 11. Only 10 of the lower ones were converged saddles that lead to the products, and those were at most 0.5 eV lower.", "As a test of the program alone, VASP made r²SCAN+rVV10 single points on the same structures for 1099 steps of smaller fragments without spin. Its barriers differed from our DFT code's by a mean 0.004 eV (0.6% of their mean size), and by at most 0.03."], "outcome": "Its barrier is unknown, which doesn't show that the step is slow. The search with the potential found no path from these reactants to these products.", "reaction_energy_eV": {"rev-vdW-DF2": 0.36, "r²SCAN+rVV10": 0.29, "optB88-vdW": 0.38, "RPBE": 0.02, "range": "0.36 eV, 137% of their mean size (0.09 eV without RPBE)", "signs": "too near zero to tell"}, "notes": ["Whatever has over nine atoms other than H is in a wider cell than the rest. Each energy is taken against its own cell's clean slab."], "run_times": ["a search for a fragment's poses with the learned potential PET-MAD (138 atoms): 1,000 s on 16 vCPUs (AMD EPYC).", "a search for a step's saddles with the learned potential PET-MAD (161 atoms): 5,687 s on 16 vCPUs (Intel Xeon)."]}